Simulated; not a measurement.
{"formula": "Cs8Bi2S", "space_group": "Immm", "property": "electric field gradients and quadrupole couplings", "method": {"name": "r²SCAN+rVV10", "program": "dft", "known_error": "In our tests on 74 crystals, 83 quadrupole couplings of various elements lay typically 10% from the measured ones, and within 25% four times in five, though small ones can be far off."}, "notes": ["The gradients are for atoms at rest. Vzz is the tensor's principal value of largest size. A coupling is the size of eQVzz/h, for the isotope's tabulated quadrupole moment Q (Stone, IAEA, INDC(NDS)-0833, 2021, and for Bi arXiv:2503.19488). A site's number counts its element's sites in the structure's order. The gradients are calculated with harder PAW data than usual, which can change the gradients at elements other than Bi by about a tenth.", "Spin–orbit coupling is left out, which can move the gradients at and beside Bi. In our tests it moved some heavy elements' by next to nothing, and Bi's in Bi₂Se₃ by over half.", "The remaining notes are on the crystal's structure and ground state.", "The ground state's two gaps alone don't show whether spin–orbit coupling has inverted the bands.", "Without spin–orbit coupling, the gap in r²SCAN+rVV10 of a compound of Pb, Bi or Po can be far wider than the real one, as it is in PbTe and Bi₂Te₃.", "With spin–orbit coupling a gap in r²SCAN+rVV10 is usually too narrow, unless the bands are inverted, so it needn't be nearer the real one than the gap without."], "caution": "Some of these results are doubtful; see the notes after them.", "values": {"sites": {"Cs1": {"Vzz_1e21_V_per_m2": 1.09, "asymmetry": 0.18, "isotope": "133Cs", "quadrupole_coupling_size_MHz": 0.091, "highest_NQR_line_MHz": 0.019}, "Cs2": {"Vzz_1e21_V_per_m2": 7.77, "asymmetry": 0.72, "isotope": "133Cs", "quadrupole_coupling_size_MHz": 0.644, "highest_NQR_line_MHz": 0.13}, "Cs3": {"Vzz_1e21_V_per_m2": -5.89, "asymmetry": 0.73, "isotope": "133Cs", "quadrupole_coupling_size_MHz": 0.488, "highest_NQR_line_MHz": 0.099}, "Bi": {"Vzz_1e21_V_per_m2": -12.0, "asymmetry": 0.92, "Vzz_axis": "along a", "isotope": "209Bi", "quadrupole_coupling_size_MHz": 123, "highest_NQR_line_MHz": 19.0}, "S": {"Vzz_1e21_V_per_m2": 3.3, "asymmetry": 0.21, "isotope": "33S", "quadrupole_coupling_size_MHz": 5.53, "highest_NQR_line_MHz": 2.79}}}, "structure": {"cell": {"a": 6.398, "b": 8.566, "c": 19.373}, "sites": [["Cs", "4g", 0, 0.2429, 0], ["Cs", "4i", 0, 0, 0.1989], ["Cs", "8l", 0, 0.2525, 0.362], ["Bi", "4j", 0.5, 0, 0.3244], ["S", "2b", 0, 0.5, 0.5]], "relaxed_in": "r²SCAN+rVV10", "starting_structure": "a calculated one from the Alexandria database"}, "ground_state": {"method": "r²SCAN+rVV10", "program": "dft", "energy_above_hull_meV_per_atom": 22, "magnetic_order": "none"}, "notes_on_the_results": {"notes": ["By Löwdin's projections, Bi's p orbital along the axis of Vzz holds 1.28 electrons, and the two across it 1.28 each on average. These counts move charge from anions to cations, so they compare only between sites with like neighbours, and to about 0.03 electron. In our tests an imbalance of under 0.2 electron followed the gradient poorly.", "Where the asymmetry is near 1, Vzz's sign and axis say little.", "The remaining notes are on the crystal's structure and ground state.", "The crystal's relaxation began in space group C2/m with 11 atoms in the primitive cell, and ended within 0.03 Å of the higher symmetry of space group Immm."]}, "run_times": {"this_property": ["r²SCAN+rVV10 single point with electric field gradients (11 atoms, 80 k-points, 800 eV cutoff): 60 s on 16 vCPUs (Intel Xeon).", "r²SCAN+rVV10 single point (11 atoms, 80 k-points): 13 s on 16 vCPUs (Intel Xeon).", "Together these used 19 vCPU-minutes."]}}